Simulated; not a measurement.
{"formula": "Ag5CuSe4", "space_group": "Immm", "property": "band gap", "method": {"name": "HSE06, without phonons or spin–orbit coupling", "program": "dft", "known_error": "In our tests HSE06 closed several narrow gaps, of up to 0.3 eV, and an optical one of 0.75 eV. A zero can also be false where the real crystal has a lower symmetry."}, "notes": ["The calculation keeps the crystal's symmetry, so it could miss a gap that needs orbitals or charges to order, or atoms to pair."], "structure": {"cell": {"a": 3.714, "b": 7.25, "c": 15.307}, "sites": [["Ag", "2a", 0, 0, 0], ["Ag", "8l", 0, 0.2982, 0.33], ["Cu", "2d", 0.5, 0, 0.5], ["Se", "4h", 0, 0.2284, 0.5], ["Se", "4j", 0.5, 0, 0.3093]], "relaxed_in": "r²SCAN", "starting_structure": "a calculated one from the Alexandria database"}, "values": {"band_gap_eV": 0.0}, "ground_state": {"method": "r²SCAN", "program": "dft", "energy_above_hull_meV_per_atom": 83, "band_gap_eV": 0.0, "magnetic_order": "none"}, "run_times": {"this_property": ["HSE06 single point with band energies (10 atoms, 80 k-points, bands at 8 k-points): 31 s on 16 vCPUs (AMD EPYC).", "HSE06 single point (10 atoms, 80 k-points): 18 s on 16 vCPUs (AMD EPYC).", "Together these used 13 vCPU-minutes."]}}